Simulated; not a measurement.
{"formula": "Cu6CrO8", "space_group": "Fm-3m", "property": "relaxed structure and formation energy", "method": {"name": "r²SCAN+U (U = 3 eV on Cu and 1 eV on Cr)", "program": "dft", "known_error": "On oxides, oxysalts and halides of mono- and divalent Cu in our tests, each left out of the fit of its elements' energies, it missed measured formation enthalpies by 0.02 eV per atom on average. Its competing phases and elements may have used any of our builds. Put on one zero, their energies agreed within 0.13 meV per atom in nine of ten, but about one magnetic run in fifty ended in another state."}, "notes": ["A learned potential took the relaxation's first steps, and DFT finished it. No distortion of lower symmetry was looked for, except any that an order of spins or orbitals brings, so the crystal may be unstable against one.", "The hull is built from a list of measured and predicted phases of these elements, in the same method. Most of those were relaxed by a learned potential and then loosely by DFT, which in a few left the potential's cell as it was.", "The energies of the metals with a U, and of O₂, F₂ and Cl₂, each have a shift that is fitted to measured formation enthalpies.", "The formation energy is relative to Cu's fitted energy, Cr's fitted energy and O₂'s fitted energy.", "Our list of phases has no other structure of this formula, so none was compared.", "Its gap is called direct or indirect in the zone of the magnetic cell, which is twice as large as the crystal's primitive cell and folds its bands.", "In our tests on ten oxides and oxychlorides of divalent Cu, the gap in r²SCAN with a U missed measured ones by 0.4 eV on average, and was from 1.0 too narrow to 0.4 too wide.", "r²SCAN+U can choose the wrong magnetic order, or give one to a crystal that really has none."], "caution": "Some of these results are doubtful; see the notes after them.", "values": {"formation_energy_eV_per_atom": -0.948, "energy_above_hull_meV_per_atom": 118, "band_gap_eV": 0.74, "gap_is_direct": true, "least_direct_gap_eV": 0.74, "density_g_per_cm3": 5.07, "volume_Å3_per_atom": 12.27, "magnetic_order": "antiferromagnetic", "kind_of_order_is_decided_in_this_method": true, "net_moment_μB_per_formula_unit": 0.0, "dimensions_of_bonding": 3, "is_polar": false, "nearest_neighbours_Å": {"Cu–O": 1.91, "Cr–O": 2.11}, "neighbours": {"Cu": "4 O at 1.91 Å [CuO₄ square, angles 80 to 100°]", "Cr": "8 O at 2.11 Å [CrO₈ cube]", "O": "3 Cu at 1.91 Å and 1 Cr at 2.11 Å"}, "shortest_distances_of_other_pairs_Å": {"Cu–Cu": 3.19, "Cu–Cr": 3.19}, "lowest_mixture_of_other_formulas": [{"formula": "CuO", "space_group": "C2/c", "share_of_atoms": 0.8, "formation_energy_eV_per_atom": -0.813, "structure_is_from": "the Materials Project"}, {"formula": "CrO2", "space_group": "P4_2/mnm", "share_of_atoms": 0.2, "formation_energy_eV_per_atom": -2.077, "structure_is_from": "the Materials Project"}], "energy_above_that_mixture_meV_per_atom": 118}, "structure": {"cell": {"a": 9.028}, "sites": [["Cu", "24d", 0, 0.25, 0.25], ["Cr", "4a", 0, 0, 0], ["O", "32f", 0.1351, 0.1351, 0.1351]], "relaxed_in": "r²SCAN+U (U = 3 eV on Cu and 1 eV on Cr)", "before_relaxation": {"source": "a calculated one, made by putting other elements into a structure from the Materials Project or the Crystallography Open Database and relaxing it with the learned potential PET-OMat", "space_group": "Fm-3m", "cell": {"a": 9.103}, "sites": [["Cu", "24d", 0, 0.25, 0.25], ["Cr", "4a", 0, 0, 0], ["O", "32f", 0.1376, 0.1376, 0.1376]]}}, "notes_on_the_results": {"notes": ["Through its 4 O, Cu shares edges with 2 Cr, and corners with 8 Cu (Cu–O–Cu 114°). Through its 8 O, Cr shares edges with 12 Cu.", "In its magnetic order, a distortion strains the crystal by up to 0.4% and shifts atoms by up to 0.03 Å, which is averaged out in the structure that is given. Before that averaging, Cr has 8 O at 2.09 to 2.13 Å.", "Occupations of the d shells' natural orbitals, out of 1 for each spin, with U = 1 eV on Cr and 3 eV on Cu: Cu, majority 1.00 × 2, 0.99, 0.98, 0.97 and minority 1.00, 0.99 × 2, 0.97, 0.42; Cr, majority 0.98 × 2, 0.43, 0.42 × 2 and minority 0.25 × 3, 0.07 × 2.", "The electrons with a U may settle in several states, and this is the lowest that a search found in this cell."]}, "run_times": {"relaxation_and_ground_state": ["r²SCAN+U single point, 6 runs (15 atoms, spin-polarised): from 7 s (4×4×4 k-mesh) to 31 s (6×6×6 k-mesh) on 4 vCPUs, summing to 1.7 min.", "r²SCAN+U search for the lowest filling of the orbitals, 2 runs (spin-polarised, light settings): 17 s (15 atoms, 16 k-points) and 71 s (30 atoms, 9 k-points) on 4 vCPUs.", "r²SCAN+U relaxation (15 atoms, 5×5×5 k-mesh, spin-polarised, 6 steps): 16 s on 4 vCPUs (AMD EPYC 9R45).", "r²SCAN+U single point, 6 runs (light settings): from 7 s (15 atoms, 5×5×5 k-mesh) to 48 s (30 atoms, 15 k-points, spin-polarised) on 4 vCPUs (Intel Xeon), summing to 2.2 min.", "r²SCAN+U single point, 6 runs (30 atoms, spin-polarised): from 15 s (64 k-points, light settings) to 51 s (96 k-points) on 16 vCPUs, summing to 2.8 min.", "r²SCAN+U relaxation (30 atoms, 64 k-points, spin-polarised, 5 steps): 35 s on 16 vCPUs (AMD EPYC).", "r²SCAN+U single point with band energies, 3 runs (30 atoms, 96 k-points, spin-polarised): from 35 s (bands at 10 k-points) to 3.5 min (bands at 103 k-points) on 16 vCPUs, summing to 5.1 min.", "Together these used 2.6 vCPU-hours."]}}